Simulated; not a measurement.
{"formula": "V10Ga6N", "space_group": "P-31m", "property": "magnetic ground state among collinear orders", "method": {"name": "r²SCAN", "program": "dft", "known_error": "On metals of V to Ni other than oxides and halides in our tests, it told rightly whether a magnet has a net moment or is an antiferromagnet in 82 of 96, made strong magnets' net moments 14% too large on average, and gave moments to 13 of 22 that have no magnetic order. Its competing phases and elements may have used any of our builds. Put on one zero, their energies agreed within 0.13 meV per atom in nine of ten, but about one magnetic run in fifty ended in another state."}, "notes": ["The moments are spins alone, and a site's is that within a sphere whose radius is about 0.4 of its atom's shortest bond.", "A label such as V1 counts that element's sites, in the structure's order.", "Moments that are too large can reverse the polarisation's sign, as they do in iron.", "In our tests r²SCAN made most magnetic metals' net moments too large, a few by over half. A weak moment can be several times too large, and even a large one may not be real."], "caution": "Some of these results are doubtful; see the notes after them.", "structure": {"cell": {"a": 7.305, "c": 4.856}, "sites": [["V", "2c", "1/3", "2/3", 0], ["V", "2d", "1/3", "2/3", 0.5], ["V", "6k", 0.2265, 0, 0.2457], ["Ga", "6k", 0.4035, 0, 0.745], ["N", "1a", 0, 0, 0]], "relaxed_in": "r²SCAN", "starting_structure": "a calculated one from the Alexandria database"}, "values": {"magnetic_order": "ferrimagnetic", "kind_of_order_is_decided_in_this_method": true, "net_moment_μB_per_formula_unit": 0.36, "magnetisation_T": 0.019, "site_moments_μB": {"V1": -0.78, "V2": 0.89}, "spin_polarisation_at_fermi_level_percent": -2, "list_of_orders": [{"order": "the ground state's order (spins opposed in all of the V1–V2 pairs at 2.42 Å and none of the V1–V1 pairs at 4.21 Å)", "energy_meV_per_magnetic_atom": -14.4}, {"order": "no moments", "energy_meV_per_magnetic_atom": 0}]}, "ground_state": {"method": "r²SCAN", "program": "dft", "energy_above_hull_meV_per_atom": 0}, "notes_on_the_results": {"notes": ["By their coarse meshes of k-points, the list's energies can be several meV off.", "The polarisation is averaged over about 0.1 eV, and is negative since it favours the minority spin.", "Spins are opposed in all of the V1–V2 pairs at 2.43 Å.", "This is the lowest state found from nine collinear starts. The list's distances and energies, per magnetic atom, are from rougher runs with fewer k-points, on the structure relaxed from parallel spins. With the two compared states relaxed and with the full k-points, this state lies 16.0 meV per magnetic atom below the state without moments. The atoms that count as magnetic here are 2/5 of the V."]}}